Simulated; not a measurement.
{"formula": "Cd3SeS2", "space_group": "Fdd2", "property": "second-order optical susceptibility", "method": {"name": "r²SCAN perturbation theory to third order, for the electrons at low frequency with the ions held, on the structure from r²SCAN+rVV10", "program": "The DFT code, with our own scripts for the figures over directions", "known_error": "In our tests on CdTe, ZnGeP₂, GaAs and ZnO, whose gaps in r²SCAN are under 1.5 eV, the largest entries were 1.2, 1.2, 1.35 and 3.2 times those measured with infrared light (ZnO's by Zu et al., arXiv:2304.14532), and a smaller entry was far rougher."}, "notes": ["The response has local fields but no excitons, and keeps r²SCAN's own gap, which is about 1.4 eV on its k-mesh, though a mesh can miss the band edges.", "d is half of χ⁽²⁾, in Voigt's notation with x, y and z along a, b and c. Symmetry, and Kleinman's at low frequency, gives the entries that aren't listed, and all change sign in the inverted crystal.", "A powder's d is Kurtz and Perry's root mean square over orientations, which ignores phase matching. The largest d is a size, without its sign.", "The remaining notes are on the crystal's structure and ground state.", "The gap in r²SCAN+rVV10 is typically 20 to 30% too narrow, by our tests."], "values": {"powder_d_pm_per_V": 16.5, "largest_d_with_pump_and_harmonic_polarised_alike_pm_per_V": 22.6, "light_polarised_for_that_d": "at θ = 55° from z and φ = 90° from x", "d_pm_per_V": {"d32": 19.6, "d31": -19.5, "d33": -0.01}, "refractive_indices_for_light_polarised": {"along a": 2.415, "along b": 2.412, "along c": 2.416}, "miller_ratio_pm_per_V": 0.147}, "structure": {"cell": {"a": 8.391, "b": 25.18, "c": 11.857}, "sites": [["Cd", "16b", 0.0003, 0.2462, 0], ["Cd", "16b", 0.007, 0.0815, 0.5045], ["Cd", "16b", 0.0073, 0.4174, 0.5066], ["Se", "16b", 0.0007, 0.3317, 0.1283], ["S", "8a", 0, 0, 0.1292], ["S", "8a", 0, 0, 0.6293], ["S", "16b", 0.0004, 0.1656, 0.1284]], "relaxed_in": "r²SCAN+rVV10", "starting_structure": "a calculated one from the Alexandria database"}, "ground_state": {"method": "r²SCAN+rVV10", "program": "dft", "energy_above_hull_meV_per_atom": 5, "magnetic_order": "none"}, "notes_on_the_results": {"notes": ["Miller's ratio is the powder's d over the cube of the mean linear susceptibility. The run bounds its own numerical error at 0.01 pm/V in an entry of d."]}, "run_times": {"this_property": ["r²SCAN DFPT Raman tensors and χ⁽²⁾ with their ground state (24 atoms, 4×4×4 k-mesh, 6×6×6 k-mesh for the density and further k-points of its own for the field's response): 38 min on 16 vCPUs (Intel Xeon)."]}}